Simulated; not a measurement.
{"formula": "Hf2TiS6", "space_group": "C2/m", "property": "refractive index and optical absorption", "method": {"name": "r²SCAN+rVV10 by independent particles, moved to HSE06's gap, without excitons, local fields, phonons or spin–orbit coupling", "program": "dft", "known_error": "In our tests on 54 crystals with direct gaps over 1.2 eV, it missed the refractive index measured below the gap by 3% on average, while Abbe numbers were about a quarter too high, and absorption near the edge was often only half the measured."}, "notes": ["Local fields would lower the index and the absorption most for light polarised perpendicular to its layers. In our tests on four layered semiconductors, that index less the one within the layers was 0.2 to 0.6 too high, so a large birefringence may be half the real one, and a small one many times too small or of the wrong sign.", "The onsets share the error of HSE06's gap. In our tests on 150 semiconductors to which it gave 1 to 4 eV, HSE06 missed the measured gap by 0.3 eV on average, and was up to about 1 eV too narrow in ionic ones.", "Coordinates of k are in the reciprocal axes of the conventional cell."], "caution": "Some of these results are doubtful; see the notes after them.", "structure": {"cell": {"a": 13.21, "b": 3.564, "c": 8.495, "beta": 105.65}, "sites": [["Hf", "4i", 0.3342, 0, 0.6719], ["Ti", "2a", 0, 0, 0], ["S", "4i", 0.0262, 0, 0.2949], ["S", "4i", 0.306, 0, 0.3623], ["S", "4i", 0.3689, 0, 0.9778]], "relaxed_in": "r²SCAN+rVV10", "starting_structure": "a calculated one from the Alexandria database"}, "values": {"refractive_index_at_long_wavelengths": 3.02, "electronic_permittivity": 9.14, "refractive_index_at_589_nm": 3.77, "refractive_index_at_589_nm_by_polarisation": {"at 21° from a": 3.3, "along b": 3.88, "at 36° from c": 4.11}, "birefringence_at_long_wavelengths": 0.497, "birefringence_at_589_nm": 0.81, "abbe_number": null, "onset_of_direct_absorption_at_1_per_μm_eV": 1.49, "onset_above_band_gap_eV": 0.18, "onset_of_direct_absorption_at_10_per_μm_eV": 2.09, "direct_absorption_at_589_nm_per_μm": 10, "efficiency_of_an_ideal_solar_cell_0.5_μm_thick_by_direct_absorption_percent": 27.0}, "ground_state": {"method": "r²SCAN+rVV10", "program": "dft", "energy_above_hull_meV_per_atom": 14, "magnetic_order": "none"}, "notes_on_the_results": {"notes": ["Every transition is moved up by 0.61 eV, which makes the least direct gap 1.34 eV, as in HSE06. The band gap in HSE06 is 1.31 eV, and without phonons nothing is absorbed between the two.", "The transition across r²SCAN+rVV10's least direct gap, at a point near k = (0.1, 0, 0.12), is weak: its Kane energy 2|p|²/m is 0.02 eV, as a mean over polarisations. The first transition at that point whose mean Kane energy is 1 eV or more lies 0.95 eV higher.", "Some polarisation reaches 1 per μm at 1.44 eV, and at 1.95 eV all of them do, a spread of 0.50 eV. The first polarisation lies along b and the last at 35° from c, 90° apart.", "Up to 8 eV, the mean ε₂, smoothed, has peaks of 13 at 3.0 eV, 7.4 at 4.5 eV and 7.0 at 6.8 eV.", "Light of 589 nm lies above the direct gap, so the index there is the real part of a complex one, which we haven't tested and which can change fast with the wavelength. The mean index rises by 0.1909 from 656 to 486 nm, for an Abbe number of 14.5, which doesn't count, since the crystal absorbs at or near those wavelengths.", "Sunlight (AM1.5G) offers 35.7 mA/cm² above the band gap of 1.31 eV, of which a film 500 nm thick on a mirror, with no reflection at its front, absorbs 29.2. With only the radiative loss of a perfect absorber with that gap, a film's efficiency would be 27.0%.", "The remaining notes are on the crystal's structure and ground state.", "At its size, the gap in r²SCAN+rVV10 is typically 20 to 40% too narrow, by our tests, and can be under half the real one."]}, "run_times": {"this_property": ["HSE06 single point with band energies (9 atoms, 96 k-points, bands at 8 k-points): 31 s on 16 vCPUs (AMD EPYC).", "r²SCAN+rVV10 single point with independent-particle optics, 2 runs (9 atoms, 200 k-points): 31 s (1 k-point for the optics, 29 empty bands) and 9.3 min (52 empty bands) on 4 vCPUs (AMD EPYC).", "Together these used 47 vCPU-minutes."]}}